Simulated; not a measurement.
{"material": "amorphous SiO₂/largely crystalline HfO₂ with an oxide layer of 75% Mo and 25% V", "family": "dipole layers between amorphous silica and largely crystalline hafnia", "design": {"dopant": "V", "codopant": "Mo", "share": 75}, "added_cations_1e14_per_cm2": {"Mo": 5.44, "V": 1.81}, "method": "Learned potentials made this structure. NEP89 quenched the two films, and PET-MAD relaxed them, and then, with every mass set to 25 u, melted the middle of the stack at 5000 K, held it at 3200 K for 4.5 ps, cooled it to 1400 K in 9 ps and then to 100 K, and relaxed it. r²SCAN at 500 eV (PAW, Γ point, dipole correction) then relaxed it for up to 12 steps, towards 0.12 eV/Å. Atoms tagged 0 stayed where the potentials put them, and those tagged 2 moved as one body. The undoped stacks' and crystalline oxides' values were calculated beforehand in the DFT code, with the same PAW files. A threshold shift is the vacuum step of a blank, which is the same stack with a layer of HfO₂, less this stack's.", "check_against_measurements": "This method missed its check: for six elements, differences between mean shifts were 0.32 V off, where 0.25 was allowed and predicting no change gives 0.44. That supports a large change's direction, and not its size. The other quantities are unchecked. No measured shift was compared for Mo. No measured shift was compared for V.", "limits": "There is no silicon channel, gate metal or fixed charge, and the layer was put at the interface by hand. The potentials have no explicit long-range electrostatics. PET-MAD's energies favour large dipoles more than r²SCAN's do, so it probably exaggerates differences between layers. The slab's free faces can set its gap. The melt's height is fixed by an assumed volume for each oxide, which the added thickness mostly repeats.", "note": "This is one small glass. Its step scatters from glass to glass by 0.6 to 1.2 V, depending on the layer, so only the mean of many is a prediction. A state's shares are as the DFT code divides it among the atoms, and another division would give other shares.", "zero_of_the_shifts": "The blank only adds HfO₂ to HfO₂, which should shift nothing, yet its vacuum step lies 0.26 ± 0.05 V from that of the stack with no layer, for an unknown cause. So the zero of these shifts is unsure by about that much, and those from the blank were mostly more negative than the measured ones. This layer's mean shift is negative from the blank and positive from the stack with no layer, so the calculation doesn't show which way it moves a threshold.", "threshold_shift_of_all_cells_V": {"mean": -0.216, "standard_error": 0.086, "cells": 121, "mean_from_the_stack_with_no_layer": 0.033}, "r2SCAN": {"vacuum_step_hafnia_less_silica_eV": -2.031, "slab_gap_eV": 2.532, "highest_filled_state_shares": {"O": 0.97, "Si": 0.01, "Hf": 0.0, "V": 0.0, "Mo": 0.02}, "lowest_empty_state_shares": {"O": 0.36, "Si": 0.0, "Hf": 0.03, "V": 0.01, "Mo": 0.6}, "threshold_shift_V": 0.662, "largest_force_left_eV_per_angstrom": 0.083, "dopants": {"Mo": {"effective_coordination_number": 3.72, "oxygen_bond_angstrom": 1.761, "share_of_its_oxygens_on_Si": 0.1, "share_of_its_oxygens_on_Hf": 0.29}, "V": {"effective_coordination_number": 3.64, "oxygen_bond_angstrom": 1.694, "share_of_its_oxygens_on_Si": 0.29, "share_of_its_oxygens_on_Hf": 0.14}}, "Si_O_Si_bridges": 46, "oxygens_on_one_Si": 4, "O_O_bonds": 0}, "structure_from_the_learned_potentials": {"cell_angstrom": [10.5, 10.5, 31.0], "elements": "O O Si O O O O Si Si O O Si O O O Si O O Si Si Si O O Si O O O Si O O Si Si O O O O O Si Si O O O Si Si O O Si O O Si O O O O O O O O O Si O Si Si O O O O Si Si O O Si Hf O O O Hf Hf O O O Hf O Hf O Hf Hf O O Hf Hf O O O O Hf O O O O Hf Hf O Hf Hf O O O O O O O O O Hf Hf Hf Hf O O O O O Hf O O Hf O O O O Hf O O O Hf Hf O O O Hf O O O O V O O O Mo O O O O O O Mo O Mo O O O O Mo O Mo O O O O O Mo V O O", "tags": "1000101110101100011011011111001100111011010100010001010111100101000010001122121211112122222221222112121221121122111212221221111111121222112212211111111111111111111111111111111", "positions_angstrom": [[9.774, 3.06, 10.261], [0.514, 7.755, 8.264], [7.578, 5.099, 6.302], [5.448, 2.96, 7.656], [10.293, 0.949, 11.62], [6.96, 9.418, 6.085], [8.058, 7.546, 11.533], [8.442, 3.513, 11.043], [2.63, 0.562, 9.659], [1.35, 4.02, 5.718], [3.093, 10.476, 11.084], [0.034, 3.964, 6.702], [1.317, 1.475, 9.619], [4.615, 9.487, 12.848], [3.249, 5.728, 5.948], [6.077, 6.374, 8.556], [7.47, 6.648, 5.728], [9.845, 6.263, 10.013], [10.296, 1.526, 10.111], [3.808, 7.034, 6.712], [5.885, 4.368, 10.556], [7.234, 3.646, 9.979], [5.039, 7.69, 5.884], [6.373, 2.194, 12.229], [10.161, 6.627, 12.747], [8.002, 2.42, 12.182], [6.008, 1.369, 10.865], [8.169, 9.08, 12.066], [6.71, 7.757, 7.989], [0.316, 5.029, 7.894], [6.524, 0.076, 10.022], [4.186, 9.288, 11.311], [4.504, 6.445, 8.086], [2.979, 3.756, 7.789], [6.727, 5.15, 17.953], [5.401, 9.441, 10.253], [8.552, 4.915, 11.811], [4.164, 3.02, 8.613], [9.164, 6.356, 11.484], [1.349, 8.126, 11.648], [4.05, 3.232, 5.465], [1.923, 6.193, 9.806], [5.555, 2.891, 6.05], [0.347, 8.095, 12.921], [9.461, 0.794, 8.896], [3.743, 1.508, 9.022], [9.966, 0.881, 7.367], [7.88, 10.038, 10.774], [0.534, 10.145, 7.054], [2.902, 4.169, 6.198], [2.411, 9.718, 8.794], [6.068, 5.949, 10.139], [6.595, 4.036, 5.538], [5.769, 3.727, 12.073], [0.008, 2.388, 7.09], [5.903, 1.289, 13.481], [7.153, 9.455, 13.263], [1.117, 8.322, 14.32], [3.739, 7.768, 11.001], [0.559, 6.25, 8.905], [9.084, 4.483, 6.137], [5.775, 10.171, 13.74], [1.488, 8.949, 7.708], [4.507, 3.924, 9.876], [8.576, 0.774, 6.557], [6.12, 1.372, 5.875], [6.996, 5.216, 7.838], [7.029, 0.372, 6.811], [2.379, 6.94, 11.186], [2.605, 8.134, 6.822], [6.599, 0.377, 8.436], [6.583, 7.89, 6.365], [1.659, 1.865, 20.094], [2.827, 9.039, 21.915], [6.369, 5.533, 25.526], [1.45, 0.285, 23.72], [4.148, 3.805, 21.383], [2.561, 9.032, 24.002], [9.688, 4.216, 16.836], [9.227, 3.784, 23.522], [4.34, 1.105, 17.025], [1.612, 5.702, 20.141], [0.092, 9.061, 21.773], [9.486, 3.898, 21.443], [3.926, 2.035, 25.491], [1.478, 9.015, 20.322], [10.474, 0.282, 25.108], [3.98, 0.286, 23.526], [9.175, 2.035, 25.482], [2.564, 2.035, 24.011], [7.811, 5.533, 23.999], [9.174, 5.538, 25.478], [6.37, 9.028, 25.527], [2.817, 1.971, 21.884], [1.118, 2.033, 25.535], [5.225, 0.28, 25.111], [3.977, 3.782, 23.527], [0.349, 7.371, 19.89], [8.469, 9.184, 18.242], [6.696, 3.781, 23.72], [4.277, 7.305, 21.352], [5.224, 7.28, 25.105], [5.587, 7.159, 19.744], [5.225, 3.781, 25.112], [7.812, 2.032, 24.004], [8.054, 5.449, 21.798], [8.953, 1.667, 18.015], [1.447, 3.783, 23.721], [2.85, 0.21, 19.896], [7.653, 0.296, 20.063], [9.224, 7.282, 23.515], [6.697, 0.282, 23.717], [0.156, 5.567, 21.714], [6.451, 2.244, 18.049], [6.873, 2.158, 20.079], [10.472, 3.783, 25.11], [6.849, 8.839, 19.729], [2.561, 5.535, 24.005], [1.116, 5.536, 25.529], [9.228, 0.287, 23.52], [5.362, 9.183, 21.196], [3.975, 7.28, 23.521], [6.369, 2.029, 25.531], [4.121, 0.231, 21.482], [8.094, 2.122, 21.846], [8.09, 8.989, 21.772], [9.318, 0.239, 21.354], [5.307, 1.832, 21.307], [1.443, 0.607, 14.01], [0.015, 4.401, 19.598], [0.268, 0.137, 19.814], [10.472, 7.282, 25.102], [8.081, 7.175, 19.886], [1.444, 7.283, 23.71], [3.927, 9.031, 25.477], [7.811, 9.032, 23.997], [6.745, 5.559, 20.103], [3.794, 6.829, 16.345], [6.695, 7.282, 23.709], [1.118, 9.03, 25.527], [9.442, 7.296, 21.394], [9.176, 9.034, 25.472], [3.925, 5.536, 25.482], [8.273, 3.656, 19.704], [2.548, 5.862, 12.391], [4.607, 10.059, 16.844], [0.075, 2.149, 21.296], [1.923, 5.496, 18.087], [0.952, 2.461, 18.183], [2.291, 4.099, 13.04], [1.912, 5.112, 15.188], [5.58, 3.84, 19.918], [5.347, 5.558, 21.653], [2.893, 9.455, 16.588], [2.627, 3.724, 20.042], [5.379, 9.836, 15.269], [8.95, 10.495, 17.194], [7.75, 0.029, 16.038], [9.88, 3.32, 18.227], [9.367, 1.297, 14.485], [4.137, 4.044, 16.963], [2.378, 3.222, 11.596], [9.662, 9.199, 12.731], [0.141, 1.51, 13.401], [2.844, 7.395, 19.961], [2.891, 5.415, 16.592], [3.605, 3.516, 13.917], [5.594, 9.527, 18.2], [2.87, 5.564, 21.82], [6.635, 3.636, 15.64], [0.602, 3.295, 13.562], [5.964, 3.742, 17.172], [1.354, 8.916, 15.988], [0.956, 7.72, 16.929], [0.068, 10.123, 16.441]]}, "structure_after_r2SCAN": {"cell_angstrom": [10.5, 10.5, 31.0], "elements": "O O Si O O O O Si Si O O Si O O O Si O O Si Si Si O O Si O O O Si O O Si Si O O O O O Si Si O O O Si Si O O Si O O Si O O O O O O O O O Si O Si Si O O O O Si Si O O Si Hf O O O Hf Hf O O O Hf O Hf O Hf Hf O O Hf Hf O O O O Hf O O O O Hf Hf O Hf Hf O O O O O O O O O Hf Hf Hf Hf O O O O O Hf O O Hf O O O O Hf O O O Hf Hf O O O Hf O O O O V O O O Mo O O O O O O Mo O Mo O O O O Mo O Mo O O O O O Mo V O O", "tags": "1000101110101100011011011111001100111011010100010001010111100101000010001122121211112122222221222112121221121122111212221221111111121222112212211111111111111111111111111111111", "positions_angstrom": [[9.79, 3.031, 10.29], [0.514, 7.755, 8.264], [7.578, 5.099, 6.302], [5.448, 2.96, 7.656], [10.273, 0.883, 11.618], [6.96, 9.418, 6.085], [8.048, 7.501, 11.522], [8.444, 3.476, 11.048], [2.634, 0.56, 9.657], [1.35, 4.02, 5.718], [3.092, 10.458, 11.078], [0.034, 3.964, 6.702], [1.318, 1.466, 9.643], [4.604, 9.436, 12.807], [3.249, 5.728, 5.948], [6.077, 6.374, 8.556], [7.47, 6.648, 5.728], [9.849, 6.233, 10.012], [10.297, 1.497, 10.121], [3.808, 7.034, 6.712], [5.908, 4.354, 10.542], [7.25, 3.616, 9.967], [5.039, 7.69, 5.884], [6.37, 2.166, 12.217], [10.16, 6.582, 12.721], [8.001, 2.375, 12.177], [6.011, 1.334, 10.859], [8.153, 9.036, 12.039], [6.71, 7.757, 7.989], [0.316, 5.029, 7.894], [6.523, 0.046, 10.009], [4.179, 9.263, 11.27], [4.504, 6.445, 8.086], [2.979, 3.756, 7.789], [6.562, 5.095, 17.66], [5.394, 9.417, 10.216], [8.542, 4.877, 11.816], [4.164, 3.02, 8.613], [9.15, 6.312, 11.47], [1.325, 8.084, 11.568], [4.05, 3.232, 5.465], [1.94, 6.164, 9.762], [5.555, 2.891, 6.05], [0.338, 8.048, 12.848], [9.461, 0.794, 8.896], [3.743, 1.508, 9.022], [9.966, 0.881, 7.367], [7.881, 9.995, 10.749], [0.534, 10.145, 7.054], [2.902, 4.169, 6.198], [2.411, 9.718, 8.794], [6.088, 5.936, 10.139], [6.595, 4.036, 5.538], [5.783, 3.701, 12.055], [0.008, 2.388, 7.09], [5.888, 1.252, 13.46], [7.124, 9.409, 13.221], [1.157, 8.268, 14.218], [3.739, 7.742, 10.964], [0.559, 6.25, 8.905], [9.084, 4.483, 6.137], [5.75, 10.136, 13.694], [1.488, 8.949, 7.708], [4.524, 3.929, 9.866], [8.576, 0.774, 6.557], [6.12, 1.372, 5.875], [6.996, 5.216, 7.838], [7.029, 0.372, 6.811], [2.386, 6.913, 11.133], [2.605, 8.134, 6.822], [6.599, 0.377, 8.436], [6.583, 7.89, 6.365], [1.465, 1.771, 19.784], [2.618, 8.956, 21.6], [6.167, 5.444, 25.216], [1.248, 0.196, 23.41], [3.963, 3.706, 21.071], [2.359, 8.943, 23.692], [9.517, 4.126, 16.541], [9.025, 3.695, 23.212], [4.088, 1.106, 16.877], [1.423, 5.602, 19.852], [-0.108, 8.982, 21.445], [9.278, 3.805, 21.136], [3.725, 1.946, 25.18], [1.288, 8.923, 19.998], [10.273, 0.193, 24.797], [3.778, 0.197, 23.216], [8.974, 1.946, 25.172], [2.362, 1.946, 23.701], [7.609, 5.444, 23.688], [8.972, 5.449, 25.168], [6.169, 8.939, 25.217], [2.612, 1.869, 21.576], [0.916, 1.944, 25.224], [5.024, 0.19, 24.801], [3.776, 3.693, 23.217], [0.169, 7.268, 19.602], [8.347, 9.15, 18.033], [6.495, 3.692, 23.409], [4.085, 7.224, 21.05], [5.022, 7.191, 24.794], [5.417, 7.108, 19.46], [5.023, 3.692, 24.802], [7.611, 1.943, 23.694], [7.854, 5.35, 21.488], [8.76, 1.572, 17.706], [1.246, 3.694, 23.411], [2.658, 0.126, 19.584], [7.496, 0.231, 19.81], [9.023, 7.193, 23.205], [6.495, 0.192, 23.407], [-0.04, 5.47, 21.425], [6.301, 2.174, 17.718], [6.685, 2.069, 19.754], [10.27, 3.694, 24.8], [6.711, 8.768, 19.521], [2.359, 5.446, 23.694], [0.915, 5.446, 25.218], [9.027, 0.198, 23.209], [5.174, 9.09, 20.962], [3.773, 7.191, 23.21], [6.168, 1.94, 25.22], [3.927, 0.14, 21.17], [7.888, 2.068, 21.54], [7.89, 8.888, 21.462], [9.15, 0.177, 21.051], [5.106, 1.738, 20.976], [1.45, 0.527, 14.003], [-0.162, 4.289, 19.31], [0.08, 0.063, 19.5], [10.27, 7.193, 24.792], [7.915, 7.074, 19.586], [1.242, 7.194, 23.4], [3.726, 8.942, 25.167], [7.609, 8.943, 23.686], [6.548, 5.489, 19.792], [3.635, 6.725, 16.094], [6.493, 7.193, 23.399], [0.917, 8.941, 25.217], [9.268, 7.196, 21.092], [8.974, 8.944, 25.162], [3.724, 5.446, 25.172], [8.091, 3.561, 19.387], [2.546, 5.822, 12.324], [4.447, 10.072, 16.737], [-0.12, 2.05, 20.999], [1.774, 5.38, 17.82], [0.775, 2.376, 17.863], [2.326, 4.053, 12.952], [1.711, 5.065, 14.936], [5.399, 3.752, 19.612], [5.144, 5.47, 21.335], [2.804, 9.314, 16.614], [2.447, 3.623, 19.744], [5.278, 9.821, 15.212], [8.862, 10.387, 16.914], [7.719, -0.228, 15.713], [9.698, 3.218, 17.925], [9.416, 1.308, 14.575], [3.973, 3.953, 16.704], [2.493, 3.172, 11.524], [9.648, 9.154, 12.716], [0.141, 1.423, 13.402], [2.661, 7.3, 19.657], [2.731, 5.312, 16.324], [3.636, 3.545, 13.88], [5.444, 9.609, 18.096], [2.675, 5.47, 21.519], [6.456, 3.613, 15.332], [0.638, 3.189, 13.411], [5.808, 3.685, 16.874], [1.308, 8.79, 15.899], [0.827, 7.571, 16.776], [0.048, 9.998, 16.309]]}, "run_times": ["melt and quench of 2 cells with the learned potential PET-MAD, 64 runs (175 atoms): 3,344 to 6,126 s each on 4 vCPUs (AMD EPYC, Intel Xeon).", "r²SCAN relaxation, 128 runs (175 atoms): 108 to 1,922 s each on 16 vCPUs (AMD EPYC, Intel Xeon).", "HSE06 single point, 3 runs (175 atoms): 608 to 1,364 s each on 16 vCPUs (AMD EPYC, Intel Xeon)."]}